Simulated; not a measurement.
{"formula": "KBaAsO4", "space_group": "Pnma", "property": "effective masses", "method": {"name": "r²SCAN without spin–orbit coupling or phonons, as the bare bands' conductivity masses, averaged over each edge's carriers at 300 K", "program": "The DFT code and BoltzTraP2 26.3.1", "known_error": "We have no test on bands as narrow as its holes', whose masses depend strongly on the functional, and whose real carriers often hop as small polarons, while in our tests the electrons' masses of 12 semiconductors were 8% off HSE06's."}, "notes": ["A carrier's mass is the harmonic mean over directions.", "The distance to the next band is the least at one k-point, among the states within 0.1 eV of the edge.", "The remaining notes are on the crystal's structure and ground state.", "The gap in r²SCAN is typically 20 to 30% too narrow, by our tests."], "structure": {"cell": {"a": 7.787, "b": 5.875, "c": 10.334}, "sites": [["K", "4c", 0.1635, 0.25, 0.0796], ["Ba", "4c", 0.4947, 0.25, 0.8021], ["As", "4c", 0.229, 0.25, 0.4184], ["O", "4c", 0.0116, 0.25, 0.4224], ["O", "4c", 0.3087, 0.25, 0.5716], ["O", "8d", 0.2022, 0.5131, 0.8413]], "relaxed_in": "r²SCAN", "starting_structure": "a calculated one from the Materials Project"}, "values": {"electron_mass_mₑ": 0.46, "electron_masses_by_direction_mₑ": {"along c": 0.46, "along b": 0.47, "along a": 0.47}, "electron_density_of_states_mass_mₑ": 0.46, "effective_density_of_conduction_states_at_300_K_per_cm3": 7.7e+18, "conduction_bottom_at": "Γ", "distance_to_the_next_conduction_band_eV": 1.13, "hole_mass_mₑ": 7.2, "hole_masses_by_direction_mₑ": {"along a": 6.3, "along c": 7.4, "along b": 8.2}, "hole_density_of_states_mass_mₑ": 12, "effective_density_of_valence_states_at_300_K_per_cm3": 1.1e+21, "valence_top_at": "Γ", "distance_to_the_next_valence_band_eV": 0.0}, "ground_state": {"method": "r²SCAN", "program": "dft", "energy_above_hull_meV_per_atom": 0, "magnetic_order": "none"}, "run_times": {"this_property": ["r²SCAN single point with band energies, 5 runs (28 atoms, 24 k-points): from 15 s (bands at 30 k-points) to 50 s (bands at 320 k-points) on 16 vCPUs (AMD EPYC), summing to 3.0 min.", "r²SCAN single point with band energies, 2 runs (28 atoms, 24 k-points): 20 s (bands at 1 k-point) and 22 s (bands at 4 k-points) on 4 vCPUs (AMD EPYC).", "BoltzTraP2, band interpolation and Boltzmann transport (28 atoms, 13 bands, 333 irreducible k-points): 10 s on 4 vCPUs (Intel Xeon).", "Together these used 51 vCPU-minutes."]}}